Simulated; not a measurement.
{"formula": "BaPt(AsO4)2", "space_group": "C2/m", "property": "dielectric response", "method": {"name": "r²SCAN perturbation theory, at 0 K", "program": "dft", "known_error": "In our tests against measurements, in r²SCAN, electronic permittivities under 5, in transition metals' compounds, were typically 10% off (4 crystals), and static ones under 20 were 4% off (85, mostly measured at room temperature)."}, "notes": ["The indices and the reflectance, at normal incidence, hold well below the gap and above the vibrations, and the polarisability is by Clausius and Mossotti's relation. A single permittivity is a mean over directions, and the single index and the reflectance follow from the mean electronic permittivity. The principal indices are listed lowest first, and the birefringence is their spread.", "Tensors have x along a and y in the plane of a and b, and a Born tensor is that of the atom at its site's listed position, with a row for each direction of the field. An element's sites are numbered in the structure's order.", "The listed frequencies are harmonic, at Γ and transverse, with each degenerate set given once. Stability away from Γ wasn't calculated.", "The values leave out spin–orbit coupling.", "The remaining notes are on the crystal's structure and ground state.", "In our tests on compounds of Rh, Ir, Pd, Pt or Au with oxygen or a halogen, the gap in r²SCAN was typically 30 to 50% narrower than HSE06's, which may itself be too wide."], "structure": {"cell": {"a": 8.154, "b": 5.436, "c": 7.888, "beta": 95.17}, "sites": [["Ba", "2a", 0, 0, 0], ["Pt", "2c", 0, 0, 0.5], ["As", "4i", 0.3732, 0, 0.6948], ["O", "4i", 0.2443, 0, 0.5148], ["O", "4i", 0.312, 0, 0.8899], ["O", "8j", 0.0001, 0.2466, 0.3108]], "relaxed_in": "r²SCAN", "starting_structure": "a calculated one, made by putting other elements into a structure from the Materials Project or the Crystallography Open Database and relaxing it with the learned potential PET-OMat"}, "values": {"static_permittivity": 10.4, "electronic_permittivity": 3.8, "ionic_permittivity": 6.56, "refractive_index": 1.95, "principal_refractive_indices": [1.882, 1.966, 1.998], "birefringence": 0.117, "reflectance_below_the_gap": 0.104, "electronic_polarisability_Å3_per_formula_unit": 20.1, "static_permittivity_tensor": [[8.99, 0, -0.08], [0, 15.4, 0], [-0.08, 0, 6.71]], "electronic_permittivity_tensor": [[3.82, 0, -0.11], [0, 3.99, 0], [-0.11, 0, 3.58]], "born_charges_e": [{"site": "Ba", "mean": 2.86, "tensor": [[2.49, 0, -0.11], [0, 2.34, 0], [-0.55, 0, 3.76]]}, {"site": "Pt", "mean": 3.02, "tensor": [[3.42, 0, -0.78], [0, 3.24, 0], [0.4, 0, 2.39]]}, {"site": "As", "mean": 3.92, "tensor": [[3.96, 0, 1.02], [0, 4.76, 0], [-0.64, 0, 3.05]]}, {"site": "O1", "mean": -1.52, "tensor": [[-2.7, 0, -1.21], [0, -0.85, 0], [-0.51, 0, -1.02]]}, {"site": "O2", "mean": -1.79, "tensor": [[-1.71, 0, 0.25], [0, -1.52, 0], [0.6, 0, -2.14]]}, {"site": "O3", "mean": -1.78, "tensor": [[-1.25, -0.83, 0.2], [-0.83, -2.59, 0.64], [0.31, 0.55, -1.48]]}], "infrared_active_frequencies_cm-1": [57, 65, 136, 163, 182, 206, 246, 281, 310, 325, 336, 499, 505, 588, 723, 760, 817, 860], "permittivity_that_each_adds": [2.58, 0.75, 0.69, 0.12, 0.27, 0.02, 0.07, 0.22, 0.1, 0.45, 0.2, 0.0, 0.12, 0.1, 0.4, 0.28, 0.11, 0.08], "other_optical_frequencies_cm-1": [112, 131, 168, 176, 285, 304, 332, 372, 453, 478, 560, 797, 826, 850, 913], "highest_polar_longitudinal_frequency_cm-1": 903}, "ground_state": {"method": "r²SCAN", "program": "dft", "energy_above_hull_meV_per_atom": 21, "magnetic_order": "none"}, "notes_on_the_results": {"notes": ["Of the 6.56 that the ions add to the mean permittivity, 2.58 comes from the vibration at 57 cm⁻¹ (kinetic energy 73% Ba and 13% O), 0.75 from that at 65 cm⁻¹ (76% Ba and 13% Pt) and 0.69 from that at 136 cm⁻¹ (77% Ba). The polar vibrations' mean frequency, weighted by what each adds and taken over inverse squares, is 80 cm⁻¹.", "The lowest optical vibration's kinetic energy is 73% Ba and 13% O, and the highest one's 79% O and 21% As.", "The structure's symmetry forbids piezoelectricity."]}, "run_times": {"this_property": ["r²SCAN DFPT Γ-point phonons, permittivity and Born charges with their ground state (12 atoms, 96 k-points, further k-points of its own for the field's response): 3.2 min on 4 vCPUs (Intel Xeon Platinum 8259CL)."]}}